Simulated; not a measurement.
{"what": "The passage of one In atom through graphene with a single C vacancy whose 3 rim atoms are replaced by N.", "series": ["Metals through graphene with a single C vacancy whose 3 rim atoms are replaced by N (the metal changes)", "In through openings in graphene (the opening changes)"], "method": "Plane-wave PAW DFT in our DFT code, with a smooth cutoff about 510 eV, Gaussian smearing of 0.05 eV, a dipole correction and a search for lower electronic states at each minimum and top. Structures, and every value that names no other method, are from r²SCAN+rVV10 on a shifted 2×2 k-mesh, at its own lattice constant. The values of HSE06+rVV10, rev-vdW-DF2, RPBE are single points at those structures, and not their own minima or saddles. HSE06's rVV10 has our DFT code's own fitted damping. RPBE has no dispersion. Each value under energies includes the change that r²SCAN+rVV10 gave on a shifted 4×4 k-mesh. The periodic cell is neutral, with one guest, and the sheet free-standing, with no substrate, metal film or field. Energies are static, with no zero-point or thermal terms, and with collinear spin and no spin–orbit coupling.", "search": "The learned potential PET-MAD-S 1.6 proposed the structures: it dropped the atom on up to ten spots of each face (or of one, where they're alike) and put it at 16 random places in the sheet, all within 2.3 Å of the defect's middle, and relaxed 11 ways through, of which 2 had their minima relaxed in DFT. The minima and tops given here were then relaxed in r²SCAN+rVV10, with every atom free and the cell fixed, the tops by a climbing elastic band. The atom was also dropped into the widest channel in r²SCAN+rVV10 itself. The path is the lowest over all those hops, which may be joined through copies by symmetry. Hops that looked far lower than the highest weren't climbed. No path was tried on which the atom stays behind in place of one of the sheet's, so a lower route may exist.", "lab_check": "The barriers are unchecked, as we found no measured one for a metal's passage through a known opening. Against related measurements, mostly on supported sheets or bulk crystals, r²SCAN+rVV10 missed two of our marks. Taking a top under the free atom's energy plus 0.3 eV as passable, it gave 4 of 5 reported outcomes (3 of them inferred with DFT's help), but not the only one that was blocked, Au at bilayer silica. For K on graphene it gave a binding 46% (0.46 eV) stronger, and a height just over 7% lower, than those on graphite, against marks of 25% and 7%. It met our marks on 6 bond lengths in graphene's holes (1.2% off on average; 4 are EXAFS fits of N-doped carbon powders) and on adatoms' sites and magnetism (5 of 6 right, but not Co's site).", "known_errors": "The search can miss a lower path or minimum. A second one, with other random starts and twice the effort, moved 5 of 58 random cases' barriers by over 0.1 eV: one down by 0.4 eV (53%), and four up by 8 to 14%. Another learned potential led DFT to a barrier over 0.1 eV lower in 2 of 27 (by 4 to 5%), and to such a deeper minimum in 1 of 28 (by 7% of its binding). Cells about twice as large moved 10 barriers by 0.05 eV on average (1.5% of their mean, but 45% of the smallest), and their binding energies by up to 7%, though the cases that depend most on the k-mesh weren't among them. In 4 cases VASP, on the same structures, differed by up to 0.02 eV in the barrier (at most 8%) and up to 0.13 eV in the binding energy (29% of that one).", "definitions": "A minimum counts if the guest has pulled none of the sheet's atoms from its place and lies within 3.1 Å of the defect's axis, or else only where no other was found. A landing is the lowest such one that an atom dropped from that side relaxed into, which can lie within the sheet, or at which the proposed paths stopped at over 0.5 Å from the middle on that side, if the way from there has the same top. A barrier is the path's top over that landing, so it leaves out the energy to get away again afterwards. The binding energy is the free atom's and the empty sheet's, less that of the deepest minimum that counts, which needn't lie on the path. A height is over the sheet's middle plane, as that lies about the atom. The solid metal is tetragonal In.", "empty_sheet": {"cell": "N3C68", "unstrained_lattice_constant_A": 2.455, "faces_are_alike": true, "widest_straight_channel_radius_to_the_nuclei_A": 1.5, "buckling_A": 0.37, "cell_moment_muB": {"r²SCAN+rVV10": 1.0, "HSE06+rVV10": 1.0, "rev-vdW-DF2": 0.68, "RPBE": 0.87}, "work_function_of_the_upper_face_eV": 4.62, "about": "This is the lowest form that was found from starts near the plain cut. One whose atoms have hopped to other sites could be lower.", "largest_move_as_the_opening_relaxed_A": 0.21}, "free_atom_moment_muB": {"r²SCAN+rVV10": 1.0, "HSE06+rVV10": 1.0, "rev-vdW-DF2": 1.0, "RPBE": 1.0}, "energies": {"barrier_from_above_eV": {"r²SCAN+rVV10": 5.13, "HSE06+rVV10": 5.29, "rev-vdW-DF2": 5.28, "RPBE": 5.22}, "binding_energy_eV": {"r²SCAN+rVV10": 3.96, "HSE06+rVV10": 3.94, "rev-vdW-DF2": 3.77, "RPBE": 3.02}, "top_over_the_free_atom_eV": {"r²SCAN+rVV10": 1.17, "HSE06+rVV10": 1.35, "rev-vdW-DF2": 1.52, "RPBE": 2.2}, "deepest_minimum_over_the_solid_metal_eV": {"r²SCAN+rVV10": -1.32}, "top_over_the_solid_metal_eV": {"r²SCAN+rVV10": 3.81}, "deepest_minimum_over_an_adatom_on_the_perfect_sheet_eV": {"r²SCAN+rVV10": -3.02, "HSE06+rVV10": -3.0, "rev-vdW-DF2": -2.82, "RPBE": -2.66}, "top_over_an_adatom_on_the_perfect_sheet_eV": {"r²SCAN+rVV10": 2.11, "HSE06+rVV10": 2.29, "rev-vdW-DF2": 2.46, "RPBE": 2.56}}, "agreement": {"barrier_from_above": "The 4 functionals span 0.16 eV (3% of r²SCAN+rVV10's value), and agree on the sign.", "binding_energy": "The 4 functionals span 0.94 eV (24% of r²SCAN+rVV10's value), and agree on the sign.", "top_over_the_free_atom": "The 4 functionals span 1.03 eV (88% of r²SCAN+rVV10's value), and agree on the sign."}, "rates": {"about": "log₁₀ of the passages a second of an atom at the upper landing, by Arrhenius's law with an assumed, and not calculated, attempt frequency of 10¹³ per second. It leaves out getting away on the far side, and the atom's leaving by easier ways.", "at_100_C": {"r²SCAN+rVV10": -56.3, "HSE06+rVV10": -58.4, "rev-vdW-DF2": -58.3, "RPBE": -57.5, "spread_in_decades": 2.2}, "at_400_C": {"r²SCAN+rVV10": -25.4, "HSE06+rVV10": -26.6, "rev-vdW-DF2": -26.5, "RPBE": -26.1, "spread_in_decades": 1.2}}, "landing_from_above": {"height_A": 1.9, "nearest_neighbours_A": {"N": [2.34, 2.34, 2.34]}, "guest_hirshfeld_moment_muB": 0.0, "guest_bader_charge_e": 0.71, "largest_move_of_a_sheet_atom_A": 0.5, "cell_moment_muB": {"r²SCAN+rVV10": 0.0, "HSE06+rVV10": 0.0, "rev-vdW-DF2": 0.0, "RPBE": 0.0}, "work_function_of_the_upper_face_eV": 4.42}, "top_of_the_path": {"height_A": 0.33, "nearest_neighbours_A": {"N": [2.02, 2.08, 2.24], "C": [2.03, 2.32]}, "guest_hirshfeld_moment_muB": 0.05, "guest_bader_charge_e": 1.57, "sheet_bonds_opened": ["C–N from 1.33 to 3.02 Å"], "largest_move_of_a_sheet_atom_A": 2.0, "cell_moment_muB": {"r²SCAN+rVV10": 0.0, "HSE06+rVV10": 0.0, "rev-vdW-DF2": 0.06, "RPBE": 0.04}, "work_function_of_the_upper_face_eV": 4.01, "energy_of_bending_the_sheet_alone_eV": 5.55}, "path": {"about": "From above to below, in r²SCAN+rVV10, without the finer mesh. Energies count from the landing from above, and the images' include the smearing's entropy.", "steps": [{"minimum_eV": 0.0, "height_A": 1.9, "nearest_neighbours_A": {"N": [2.34, 2.34, 2.34]}}, {"hop": "climbed", "top_eV": 5.14, "images_height_A": [1.9, 1.83, 1.55, 1.46, 0.33, -0.69, -0.86], "images_eV": [0.0, 0.24, 3.37, 4.53, 5.14, 4.77, 4.64], "images_cell_moment_muB": [0.0, 0.0, 0.0, 0.0, 0.0, 0.0, 0.0]}, {"minimum_eV": 4.64, "height_A": -0.86, "nearest_neighbours_A": {"N": [2.06, 2.12, 2.14], "C": [2.18]}}, {"hop": "climbed", "top_eV": 5.1, "images_height_A": [-0.86, -1.36, -1.78, -1.92, -1.9], "images_eV": [4.64, 5.12, 2.04, 0.15, 0.0], "images_cell_moment_muB": [0, 0, 0, 0, 0]}, {"minimum_eV": 0.0, "height_A": -1.9, "nearest_neighbours_A": {"N": [2.34, 2.34, 2.34]}}], "crosses_this_far_from_the_axis_A": 0.7, "higher_paths_tops_eV": [6.58]}, "structures": {"about": "Cartesian positions in Å, from r²SCAN+rVV10, of the guest and of 24 of the sheet's atoms about its way.", "cell": [[14.728, 0.0, 0.0], [-7.364, 12.755, 0.0], [0.0, 0.0, 14.0]], "empty": ["N 1.30 -0.75 -0.04", "C -1.17 2.14 -0.05", "N -0.01 1.50 -0.17", "C -1.22 3.56 -0.01", "C 1.27 -2.08 0.02", "C 2.47 -2.84 0.02", "C 2.44 -0.06 -0.05", "C 3.70 -0.72 -0.03", "C 1.16 2.13 -0.10", "C 2.41 1.39 -0.09", "C 0.00 4.27 -0.02", "C 1.22 3.56 -0.03", "C 3.70 -2.13 0.00", "C 3.64 2.10 -0.06", "C -3.69 -0.72 0.01", "C -3.69 -2.13 0.02", "C -2.47 -2.83 0.03", "C -2.44 -0.05 0.07", "N -1.30 -0.74 0.20", "C -3.65 2.10 0.01", "C -2.41 1.39 0.01", "C 0.00 -4.20 0.05", "C -1.26 -2.08 0.10", "C 0.00 -2.78 0.07"], "landing_from_above": ["In 0.01 0.00 2.10", "N 1.33 -0.76 0.33", "C -1.18 2.15 0.17", "N 0.00 1.53 0.33", "C -1.23 3.56 0.01", "C 1.27 -2.10 0.17", "C 2.47 -2.84 0.01", "C 2.46 -0.05 0.16", "C 3.70 -0.72 -0.01", "C 1.18 2.15 0.16", "C 2.42 1.40 0.16", "C 0.00 4.26 -0.04", "C 1.23 3.56 0.00", "C 3.69 -2.13 -0.04", "C 3.65 2.11 0.05", "C -3.70 -0.72 0.01", "C -3.69 -2.13 -0.02", "C -2.47 -2.84 0.02", "C -2.46 -0.05 0.18", "N -1.33 -0.76 0.34", "C -3.65 2.11 0.07", "C -2.42 1.40 0.18", "C 0.00 -4.22 0.08", "C -1.27 -2.10 0.18", "C 0.00 -2.79 0.19"], "top_of_the_path": ["In 0.62 -0.34 -0.04", "N 1.79 -0.43 -1.95", "C -1.17 2.14 -0.14", "N 0.05 1.58 -0.35", "C -1.22 3.56 -0.13", "C 1.19 -2.23 0.40", "C 2.40 -2.83 0.10", "C 2.64 0.09 -1.11", "C 3.73 -0.70 -0.49", "C 1.24 2.23 -0.48", "C 2.48 1.49 -0.60", "C 0.00 4.28 -0.17", "C 1.24 3.61 -0.29", "C 3.64 -2.09 -0.19", "C 3.70 2.16 -0.35", "C -3.71 -0.74 0.25", "C -3.73 -2.15 0.32", "C -2.52 -2.89 0.42", "C -2.46 -0.07 0.22", "N -1.35 -0.84 0.36", "C -3.64 2.09 0.06", "C -2.39 1.37 0.05", "C -0.04 -4.31 0.39", "C -1.32 -2.19 0.47", "C -0.04 -2.90 0.48"]}, "run_times": ["relaxation with r²SCAN+rVV10 in our DFT code (2 atoms): 4 s on 8 vCPUs (AMD EPYC).", "starting structures, relaxed by the learned potential PET-MAD-S 1.6 (71 atoms): 63 s on 4 vCPUs (AMD EPYC).", "r²SCAN+rVV10 relaxations in our DFT code, with searches for lower electronic states, 8 runs (71 to 72 atoms): 146 to 316 s each on 16 vCPUs (AMD EPYC).", "a search for resting places and paths, by the learned potential PET-MAD-S 1.6 (72 atoms): 529 s on 8 vCPUs (Intel Xeon).", "r²SCAN+rVV10 climbing elastic band in our DFT code, with a search for lower electronic states at its top, 4 runs (72 atoms): 481 to 1,939 s each on 16 vCPUs (AMD EPYC, Intel Xeon).", "single points in our DFT code, with searches for lower electronic states, by r²SCAN+rVV10, rev-vdW-DF2, RPBE, 4 runs (1 to 72 atoms): 274 to 591 s each on 16 vCPUs (AMD EPYC, Intel Xeon).", "HSE06+rVV10 single point in our DFT code, started from r²SCAN+rVV10's, with searches for lower electronic states, 4 runs (1 to 72 atoms): 29 to 43 s each on one H200.", "single points in our DFT code, with searches for lower electronic states, by r²SCAN+rVV10 (71 atoms): 206 s on 16 vCPUs (AMD EPYC).", "r²SCAN+rVV10 relaxation of the solid metal in our DFT code (1 atoms): 18 s on 8 vCPUs (AMD EPYC)."]}